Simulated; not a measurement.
{"formula": "Sr3Ag2Zn4", "space_group": "C2/m", "property": "orbital make-up of the electronic states", "method": {"name": "r²SCAN, with Löwdin's projections of the states", "program": "our DFT code", "known_error": "In our tests on 61 crystals, our DFT code and VASP agreed within 0.05 eV on a centre and 1 point on a share nine times in ten, but another choice of orbitals often changes a share by 10 to 60% of itself, and typically moves a centre by 0.1 eV, or by 0.3 for an early metal's d and 0.7 for a metal's p."}, "notes": ["Our DFT code projects the states on free atoms' orbitals, made orthogonal by Löwdin's method, and our own script averages over energy, so counts and shares are approximate.", "A shell's centre is the mean energy of the middle 80% of its filled states, over all its element's atoms, and its marks are the means around their 10% and 90% points. Its count includes its share of the bonds, so a formally empty shell has one too.", "In our tests against measurement (in arXiv:1505.05245 and arXiv:2007.11150), r²SCAN put the d states of Zn and Cd 1.6 to 3.2 eV too high.", "Energies are from the Fermi level, and states are counted down to −12 eV, or −17 for Zn 3d. A shell may have gaps between its marks, so its centre is a mean and needn't be a level. Weight in a distant band can pull a mark far out, and the centre too.", "Densities of states are of both spins, and are converged to about 5%, except beside narrow peaks and in dips. Those at the Fermi level are averaged over about 0.1 eV, so beside a steep edge they take in its tail.", "The empty d shell of Sr is projected on for the shares, and not for the counts.", "The d shell of Sr is wide enough to take in part of the neighbours' states, so its weight at the Fermi level can be too high."], "caution": "Some of these results are doubtful; see the notes after them.", "structure": {"cell": {"a": 11.708, "b": 4.535, "c": 8.972, "beta": 103.68}, "sites": [["Sr", "2a", 0, 0, 0], ["Sr", "4i", 0.3309, 0, 0.3338], ["Ag", "4i", 0.3894, 0, 0.7246], ["Zn", "4i", 0.0506, 0, 0.3894], ["Zn", "4i", 0.2739, 0, 0.9475]], "relaxed_in": "r²SCAN", "starting_structure": "a calculated one from the Alexandria database"}, "values": {"filled_shells": {"Ag 4d": {"electrons_per_atom": 9.9, "centre_eV": -5.09, "lower_mark_eV": -5.7, "upper_mark_eV": -4.7}, "Zn 3d": {"electrons_per_atom": 10.0, "centre_eV": -7.43, "lower_mark_eV": -7.7, "upper_mark_eV": -7.1}}, "states_at_the_fermi_level_per_eV_per_atom": 0.66, "mean_states_per_eV_per_atom_in_ranges_from_the_fermi_level": {"−1.5 to 0 eV": 0.4, "−0.3 to 0 eV": 0.55, "0 to 0.3 eV": 0.65, "0 to 1.5 eV": 0.64}, "shares_at_the_fermi_level_percent": {"Sr 4d": 44, "Ag 4d": 1, "the rest": 54}, "states_at_the_fermi_level_per_eV_per_atom_of_its_element": {"Sr 4d": 0.88, "Ag 4d": 0.033, "Zn 3d": 0.005}}, "ground_state": {"method": "r²SCAN", "program": "our DFT code", "energy_above_hull_meV_per_atom": 14, "magnetic_order": "none"}, "notes_on_the_results": {"notes": ["Within 1.5 eV of the Fermi level the density of states, per eV and atom and averaged over about 0.1 eV, is highest (0.69) at +0.35 eV. Within 1.5 eV of the Fermi level it is lowest (0.26) at −1.30 eV.", "The rest of the states lies in shells that aren't named, such as most elements' outer s, or in no orbital, as between the atoms. At the Fermi level it is so large that the named shells are a poor description. Most metals' empty p shells aren't projected on, so their neighbours' counts and shares take in part of that weight."]}, "run_times": {"this_property": ["Our DFT code, r²SCAN single point with density of states, 2 runs (9 atoms, 324 k-points, 2,048-point k-mesh for the density of states): 45 to 52 s each on 16 vCPUs (AMD EPYC).", "Of these, the runs added for the analysis of the shells (methods run: r²SCAN) used 14 vCPU-minutes.", "Of these, the runs added for the analysis of the Fermi level (methods run: r²SCAN) used 12 vCPU-minutes.", "A calculation may also rest on runs that weren't added for it."]}}